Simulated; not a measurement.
{"material": "amorphous SiO₂/largely crystalline HfO₂ with an oxide layer of 75% Ra and 25% Ta", "family": "dipole layers between amorphous silica and largely crystalline hafnia", "design": {"dopant": "Ra", "codopant": "Ta", "share": 25}, "added_cations_1e14_per_cm2": {"Ra": 5.44, "Ta": 1.81}, "method": "Learned potentials made this structure. NEP89 quenched the two films, and PET-MAD relaxed them, and then, with every mass set to 25 u, melted the middle of the stack at 5000 K, held it at 3200 K for 4.5 ps, cooled it to 1400 K in 9 ps and then to 100 K, and relaxed it. r²SCAN at 500 eV (PAW, Γ point, dipole correction) then relaxed it for up to 12 steps, towards 0.12 eV/Å. Atoms tagged 0 stayed where the potentials put them, and those tagged 2 moved as one body. The undoped stacks' and crystalline oxides' values were calculated beforehand in the DFT code, with the same PAW files. A threshold shift is the vacuum step of a blank, which is the same stack with a layer of HfO₂, less this stack's.", "check_against_measurements": "This method missed its check: for six elements, differences between mean shifts were 0.32 V off, where 0.25 was allowed and predicting no change gives 0.44. That supports a large change's direction, and not its size. The other quantities are unchecked. No measured shift was compared for Ra.", "limits": "There is no silicon channel, gate metal or fixed charge, and the layer was put at the interface by hand. The potentials have no explicit long-range electrostatics. PET-MAD's energies favour large dipoles more than r²SCAN's do, so it probably exaggerates differences between layers. The slab's free faces can set its gap. The melt's height is fixed by an assumed volume for each oxide, which the added thickness mostly repeats.", "note": "This is one small glass. Its step scatters from glass to glass by 0.6 to 1.2 V, depending on the layer, so only the mean of many is a prediction. A state's shares are as the DFT code divides it among the atoms, and another division would give other shares.", "zero_of_the_shifts": "The blank only adds HfO₂ to HfO₂, which should shift nothing, yet its vacuum step lies 0.26 ± 0.05 V from that of the stack with no layer, for an unknown cause. So the zero of these shifts is unsure by about that much, and those from the blank were mostly more negative than the measured ones.", "threshold_shift_of_all_cells_V": {"mean": -0.951, "standard_error": 0.089, "cells": 128, "mean_from_the_stack_with_no_layer": -0.686}, "r2SCAN": {"vacuum_step_hafnia_less_silica_eV": 0.287, "slab_gap_eV": 3.748, "highest_filled_state_shares": {"O": 0.93, "Si": 0.0, "Hf": 0.03, "Ra": 0.03, "Ta": 0.0}, "lowest_empty_state_shares": {"O": 0.6, "Si": 0.09, "Hf": 0.04, "Ra": 0.26, "Ta": 0.01}, "threshold_shift_V": -2.142, "largest_force_left_eV_per_angstrom": 0.129, "dopants": {"Ra": {"effective_coordination_number": 5.61, "oxygen_bond_angstrom": 2.802, "share_of_its_oxygens_on_Si": 0.35, "share_of_its_oxygens_on_Hf": 0.5}, "Ta": {"effective_coordination_number": 4.49, "oxygen_bond_angstrom": 1.912, "share_of_its_oxygens_on_Si": 0.0, "share_of_its_oxygens_on_Hf": 0.6}}, "Si_O_Si_bridges": 46, "oxygens_on_one_Si": 4, "O_O_bonds": 0}, "structure_from_the_learned_potentials": {"cell_angstrom": [10.5, 10.5, 30.0], "elements": "O O O O O O O O O O Si O O Si O Si O Si Si Si O O Si O Si Si O O O O O O O O O Si Si Si Si O O O O Si Si Si Si O O O O O O Si O Si Si Si O Si Si O O O Si O O O O O O O Hf O O Hf O O O Hf Hf O Hf O Hf Hf Hf Hf O Hf O O Hf O O O Hf Hf Hf O O O O O O O O O O O O Hf Hf O Hf Hf O O O Hf O O Hf O O O O O Hf O O O O O O Hf O O Hf O O O O Hf Ra Ta Ra O O Ra O O O O O O Ra Ta O O Ra O Ra", "tags": "0000001010011001100101110011100000010111111100110101001010111010101111111112112222111122112121221122222111122212112212111111212121221221221122221111111111111111111", "positions_angstrom": [[5.554, 1.892, 6.254], [6.562, 4.452, 5.745], [10.26, 9.547, 7.691], [0.335, 1.472, 8.81], [4.855, 10.169, 7.618], [3.696, 0.195, 5.277], [9.435, 4.222, 11.733], [0.95, 10.071, 5.364], [3.208, 9.978, 14.633], [6.982, 8.707, 7.719], [5.445, 3.518, 6.548], [1.271, 7.874, 12.058], [5.24, 1.289, 10.862], [2.313, 3.588, 6.181], [0.058, 5.784, 7.956], [3.51, 7.101, 9.456], [2.507, 5.538, 12.709], [0.138, 5.9, 6.342], [1.889, 1.726, 8.414], [4.104, 0.329, 13.615], [4.656, 7.613, 8.523], [2.385, 6.382, 8.564], [1.145, 6.253, 12.125], [8.012, 3.649, 9.509], [2.177, 0.62, 5.738], [10.296, 10.442, 9.02], [6.931, 3.669, 11.886], [3.162, 1.185, 12.426], [8.824, 1.842, 11.333], [8.821, 9.131, 5.66], [3.919, 3.954, 6.09], [5.776, 3.847, 8.138], [0.394, 7.495, 5.992], [2.238, 0.575, 7.346], [6.264, 9.827, 5.478], [5.787, 10.3, 11.335], [7.304, 8.705, 6.106], [3.759, 1.905, 11.07], [0.897, 6.283, 9.185], [10.483, 5.988, 13.215], [8.952, 10.266, 9.902], [6.501, 5.632, 10.24], [2.919, 8.406, 10.205], [3.782, 5.059, 11.809], [7.601, 5.665, 6.188], [6.919, 4.729, 8.942], [8.798, 0.203, 11.496], [4.837, 9.77, 12.533], [7.612, 5.646, 7.81], [3.911, 5.981, 10.524], [9.173, 5.46, 5.741], [9.896, 10.431, 12.596], [2.057, 3.175, 7.729], [10.387, 9.056, 6.148], [0.954, 10.094, 10.198], [5.102, 0.3, 6.134], [6.587, 5.277, 11.823], [5.566, 8.991, 8.484], [0.966, 5.536, 10.656], [1.365, 8.614, 10.594], [8.291, 3.284, 11.044], [7.103, 7.134, 5.651], [5.17, 5.394, 12.615], [1.957, 2.213, 5.315], [9.102, 5.112, 13.086], [1.336, 4.87, 5.831], [5.768, 9.363, 10.029], [7.78, 6.015, 12.638], [3.731, 3.498, 11.452], [0.375, 7.739, 9.641], [2.814, 1.714, 9.77], [7.284, 10.33, 11.908], [4.716, 3.011, 19.333], [6.503, 9.383, 19.077], [9.984, 6.925, 19.059], [1.243, 7.284, 23.19], [8.222, 7.019, 20.985], [8.196, 1.76, 21.066], [8.243, 5.918, 24.666], [9.993, 4.619, 24.295], [4.746, 2.035, 23.193], [4.746, 5.915, 24.662], [9.964, 5.63, 20.622], [9.868, 4.208, 19.05], [1.152, 2.983, 19.408], [8.306, 8.306, 19.32], [6.491, 9.867, 24.292], [6.496, 4.622, 24.293], [5.203, 1.266, 14.316], [6.484, 0.319, 20.59], [6.492, 8.395, 22.9], [1.206, 4.462, 20.805], [1.242, 2.033, 23.194], [1.225, 6.976, 21.008], [1.242, 8.724, 24.715], [8.241, 0.666, 24.67], [4.694, 8.219, 19.36], [10.026, 0.308, 20.587], [9.991, 9.869, 24.293], [2.994, 3.144, 22.909], [9.993, 3.145, 22.907], [8.24, 8.724, 24.712], [4.747, 3.475, 24.72], [4.723, 9.726, 20.807], [1.261, 9.697, 20.686], [4.669, 4.47, 20.779], [4.749, 1.755, 20.976], [4.74, 0.666, 24.665], [9.993, 8.394, 22.903], [2.993, 8.396, 22.903], [3.06, 9.454, 18.915], [8.243, 7.283, 23.188], [2.938, 5.578, 20.581], [1.221, 1.719, 21.04], [4.742, 7.283, 23.188], [2.994, 4.619, 24.295], [8.217, 4.464, 20.928], [1.244, 5.914, 24.663], [4.79, 6.979, 21.019], [6.466, 5.556, 20.616], [9.988, 9.468, 18.916], [6.514, 6.82, 18.992], [1.303, 8.176, 19.197], [6.483, 4.09, 19.12], [8.244, 3.476, 24.72], [8.281, 9.738, 20.806], [9.99, 5.866, 22.708], [2.413, 2.131, 15.245], [8.243, 2.032, 23.195], [2.917, 4.148, 18.899], [1.242, 3.473, 24.723], [2.986, 0.617, 22.708], [6.523, 1.614, 18.984], [2.993, 5.868, 22.709], [9.989, 0.617, 22.71], [2.984, 0.321, 20.549], [4.743, 8.723, 24.716], [6.49, 0.617, 22.709], [8.204, 3.009, 19.505], [2.908, 1.651, 19.01], [1.24, 0.664, 24.667], [6.495, 5.867, 22.705], [6.496, 3.146, 22.906], [2.992, 9.87, 24.293], [10.231, 5.594, 16.682], [2.749, 3.296, 16.616], [0.723, 2.129, 13.052], [8.066, 8.104, 17.094], [5.003, 8.028, 17.291], [0.651, 0.0, 16.635], [1.015, 3.001, 17.328], [2.611, 4.922, 15.823], [8.909, 4.232, 14.375], [7.619, 5.257, 16.93], [3.004, 6.909, 19.097], [4.59, 2.9, 17.162], [6.257, 3.845, 15.102], [6.667, 6.867, 16.944], [9.914, 1.679, 19.091], [1.255, 8.112, 17.151], [5.372, 0.209, 16.78], [5.855, 6.477, 15.31], [3.331, 7.406, 15.325]]}, "structure_after_r2SCAN": {"cell_angstrom": [10.5, 10.5, 30.0], "elements": "O O O O O O O O O O Si O O Si O Si O Si Si Si O O Si O Si Si O O O O O O O O O Si Si Si Si O O O O Si Si Si Si O O O O O O Si O Si Si Si O Si Si O O O Si O O O O O O O Hf O O Hf O O O Hf Hf O Hf O Hf Hf Hf Hf O Hf O O Hf O O O Hf Hf Hf O O O O O O O O O O O O Hf Hf O Hf Hf O O O Hf O O Hf O O O O O Hf O O O O O O Hf O O Hf O O O O Hf Ra Ta Ra O O Ra O O O O O O Ra Ta O O Ra O Ra", "tags": "0000001010011001100101110011100000010111111100110101001010111010101111111112112222111122112121221122222111122212112212111111212121221221221122221111111111111111111", "positions_angstrom": [[5.554, 1.892, 6.254], [6.562, 4.452, 5.745], [10.26, 9.547, 7.691], [0.335, 1.472, 8.81], [4.855, 10.169, 7.618], [3.696, 0.195, 5.277], [9.41, 4.162, 11.763], [0.95, 10.071, 5.364], [2.841, 9.633, 14.34], [6.982, 8.707, 7.719], [5.445, 3.518, 6.548], [1.154, 7.852, 12.045], [5.125, 1.31, 10.928], [2.313, 3.588, 6.181], [0.058, 5.784, 7.956], [3.498, 7.081, 9.451], [2.436, 5.578, 12.68], [0.138, 5.9, 6.342], [1.889, 1.726, 8.414], [3.8, 0.074, 13.503], [4.656, 7.613, 8.523], [2.362, 6.428, 8.519], [1.038, 6.23, 12.106], [8.026, 3.657, 9.494], [2.177, 0.62, 5.738], [10.296, 10.442, 9.02], [6.896, 3.598, 11.837], [2.925, 1.044, 12.346], [8.828, 1.798, 11.289], [8.821, 9.131, 5.66], [3.919, 3.954, 6.09], [5.776, 3.847, 8.138], [0.394, 7.495, 5.992], [2.238, 0.575, 7.346], [6.264, 9.827, 5.478], [5.706, 10.321, 11.332], [7.304, 8.705, 6.106], [3.618, 1.867, 11.118], [0.886, 6.307, 9.176], [10.372, 5.97, 13.192], [8.932, 10.241, 9.861], [6.469, 5.605, 10.235], [2.894, 8.35, 10.248], [3.691, 5.034, 11.791], [7.601, 5.665, 6.188], [6.919, 4.729, 8.942], [8.734, 0.167, 11.459], [4.742, 9.701, 12.452], [7.612, 5.646, 7.81], [3.855, 5.877, 10.449], [9.173, 5.46, 5.741], [9.776, 10.296, 12.571], [2.057, 3.175, 7.729], [10.387, 9.056, 6.148], [0.96, 10.085, 10.175], [5.102, 0.3, 6.134], [6.533, 5.196, 11.818], [5.566, 8.991, 8.484], [0.904, 5.537, 10.62], [1.332, 8.604, 10.608], [8.286, 3.244, 11.034], [7.103, 7.134, 5.651], [5.1, 5.303, 12.567], [1.957, 2.213, 5.315], [9.011, 5.044, 13.1], [1.336, 4.87, 5.831], [5.759, 9.414, 10.001], [7.706, 5.962, 12.624], [3.547, 3.448, 11.546], [0.358, 7.76, 9.604], [2.819, 1.715, 9.728], [7.204, 10.378, 11.884], [3.56, 2.8, 19.405], [5.264, 9.17, 19.144], [8.778, 6.742, 19.145], [0.009, 7.05, 23.252], [6.986, 6.799, 21.049], [6.997, 1.528, 21.14], [7.009, 5.685, 24.728], [8.759, 4.386, 24.357], [3.511, 1.801, 23.255], [3.511, 5.682, 24.724], [8.755, 5.432, 20.684], [8.651, 4.001, 19.156], [-0.086, 2.786, 19.451], [7.071, 8.092, 19.375], [5.257, 9.634, 24.354], [5.262, 4.389, 24.355], [4.65, 1.09, 14.401], [5.254, 0.087, 20.651], [5.258, 8.162, 22.962], [0.016, 4.257, 20.845], [0.008, 1.8, 23.256], [0.007, 6.769, 21.08], [0.008, 8.49, 24.777], [7.007, 0.432, 24.732], [3.474, 8.015, 19.41], [8.786, 0.096, 20.647], [8.757, 9.636, 24.355], [1.76, 2.911, 22.971], [8.759, 2.912, 22.969], [7.006, 8.491, 24.774], [3.512, 3.242, 24.781], [3.491, 9.511, 20.888], [0.04, 9.507, 20.717], [3.434, 4.264, 20.824], [3.513, 1.538, 21.052], [3.506, 0.432, 24.727], [8.759, 8.161, 22.965], [1.759, 8.163, 22.965], [1.873, 9.277, 18.974], [7.008, 7.05, 23.25], [1.719, 5.387, 20.635], [-0.016, 1.516, 21.088], [3.508, 7.05, 23.25], [1.76, 4.386, 24.357], [7.008, 4.25, 21.039], [0.01, 5.681, 24.725], [3.562, 6.767, 21.074], [5.252, 5.354, 20.688], [8.731, 9.283, 18.991], [5.321, 6.59, 19.054], [0.083, 8.01, 19.213], [5.301, 3.905, 19.228], [7.01, 3.243, 24.782], [7.048, 9.508, 20.874], [8.756, 5.633, 22.769], [1.468, 1.453, 15.833], [7.009, 1.799, 23.257], [1.708, 3.954, 18.874], [0.008, 3.239, 24.784], [1.752, 0.384, 22.77], [5.301, 1.421, 19.1], [1.759, 5.635, 22.771], [8.755, 0.383, 22.772], [1.77, 0.129, 20.596], [3.509, 8.49, 24.778], [5.256, 0.384, 22.771], [6.987, 2.818, 19.615], [1.715, 1.48, 19.051], [0.006, 0.431, 24.729], [5.261, 5.634, 22.767], [5.262, 2.912, 22.968], [1.758, 9.637, 24.355], [9.114, 5.445, 16.795], [1.638, 3.035, 16.836], [0.539, 1.953, 13.398], [6.857, 7.891, 17.143], [3.796, 7.749, 17.368], [-0.888, -0.047, 16.791], [-0.205, 2.856, 17.384], [1.541, 4.376, 15.614], [8.734, 4.177, 14.374], [6.48, 5.042, 16.985], [1.761, 6.716, 19.148], [3.523, 2.786, 17.275], [5.367, 3.644, 15.095], [5.477, 6.642, 17.006], [8.689, 1.462, 19.126], [0.021, 8.018, 17.205], [3.805, 0.044, 16.828], [4.664, 6.21, 15.382], [2.131, 7.184, 15.419]]}, "run_times": ["melt and quench of 2 cells with the learned potential PET-MAD, 64 runs (163 atoms): 2,093 to 5,482 s each on 4 vCPUs (AMD EPYC, Intel Xeon).", "r²SCAN relaxation, 128 runs (163 atoms): 359 to 2,235 s each on 16 vCPUs (AMD EPYC, Intel Xeon).", "HSE06 single point, 4 runs (163 atoms): 521 to 1,198 s each on 16 vCPUs (AMD EPYC, Intel Xeon)."]}